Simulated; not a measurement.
{"step": "SiHCl3* → SiCl3* + H*", "face": "Rh(111)", "about": "Part of a network of reactions for the thermal atomic layer deposition of Rh on itself. The slab was cut from the crystal at rev-vdW-DF2's lattice (a = 3.811 Å), and is 6.6 Å thick, with its lowest 50% of atoms held. In rev-vdW-DF2's tests of this slab with Cl, CO and an adatom, a finer k-mesh than the energies' moved an energy of adsorption by up to 0.01 eV (0.6%), a wider cell (where the site was the same) by 0.04 eV (2.1%), and more held layers by 0.06 eV (3.0%), where the percentages are of those energies' mean size. The clean slab has no moment in rev-vdW-DF2, but r²SCAN+rVV10 has a magnetic state that is 3 meV an atom lower, which isn't used.", "method": "Plane-wave PAW DFT in our DFT code. rev-vdW-DF2 made the structures and vibrations, from starts that learned potentials proposed, and r²SCAN+rVV10, optB88-vdW and RPBE are single points on those structures. optB88-vdW is close kin to rev-vdW-DF2, so their agreement shows little, and RPBE has no dispersion, so it binds large fragments too weakly. A star marks what is adsorbed. Each fragment is alone in its cell on a clean face, where a film that grows is crowded and rough. Energies are electronic, with no zero-point energy unless they say so. The slab is Rh64, with its lowest 32 atoms held, in a cell of 1.01 nm² by 25 Å, with a dipole correction. Its k-mesh is 2×2 shifted for structures and 3×3 shifted for energies, which are extrapolated from a Gaussian smearing of 0.2 eV. Each energy had a search for lower electronic states. rev-vdW-DF2's also tested for a magnet, and the other methods have spin only where it found one. Wavenumbers are with the slab held still, so by the reduced mass the stretch of a bond to one of its atoms is too low, by up to about half where that atom is much the lighter. Reactants and products are each at their lowest found, and apart, from runs that aren't among those timed here. For a metal complex that any cycle doses, a whole silane, H2, O2, O3 and N2O, that is only among the forms in which it lands from the gas. Free molecules and solids were relaxed in rev-vdW-DF2 too, in cells and meshes of their own, and each method has one cutoff for them and the slab. Atoms count as bonded within 1.22 times the sum of their covalent radii plus 0.1 Å, and hollows of different stacking aren't told apart.", "search": "The learned potential PET-MAD began 18 scans and 40 guesses with the bonds half made, and refined the lowest, which it also tried at 24 other places. Another learned potential climbed from 32 copies of the lowest tops. DFT tried 3 of the lowest paths, and a lower one may exist. Moves between sites and conformers are taken to be faster than the step. One calculator jumped between all these structures, which is the likely cause of any warning on its trajectory's energy.", "known_errors": ["Against 15 barriers of small molecules on Ru, Rh, Ir and NiAl, derived from measurements (three are those of functionals that match molecular beams, one of them RPBE), the mean absolute error was 0.41 eV (46% of the mean size) in rev-vdW-DF2, 0.50 (55%) in r²SCAN+rVV10, 0.35 (39%) in optB88-vdW and 0.16 (18%) in RPBE. On average rev-vdW-DF2 put the 7 from the gas 0.56 eV (77%) too low, the 5 splittings on the surface 0.29 eV (31%) too low and the 3 recombinations 0.28 eV (22%) too high. In rev-vdW-DF2, 29 differences between them of over 0.2 eV (0.87 on average) were 58% off, and 86% had the right sign. So rev-vdW-DF2 missed our pass mark (0.2 eV and 25%, with differences under 50% off and 85% right in sign). RPBE met it. Trends between faces are barely tested. No measured case had a halogen, a precursor or a large ligand, or was on Mo or a silicide.", "A random 162 steps were searched again on PET-MAD alone, about three times as hard and from another seed. In rev-vdW-DF2 its top was over 0.1 eV lower (about 14% of a typical barrier) in 24, and that much higher in 11. Only 10 of the lower ones were converged saddles that lead to the products, and those were at most 0.5 eV lower.", "As a test of the program alone, VASP made r²SCAN+rVV10 single points on the same structures for 1099 steps of smaller fragments without spin. Its barriers differed from our DFT code's by a mean 0.004 eV (0.6% of their mean size), and by at most 0.03."], "outcome": "On the lowest proposed path DFT found no saddle, and its start relaxed straight to the products. The top is no stationary point: DFT relaxed it with its reacting coordinates held where PET-MAD's path was highest, and with springs on any other bond within the adsorbate that was about to part.", "reaction_energy_eV": {"rev-vdW-DF2": -1.79, "r²SCAN+rVV10": -1.97, "optB88-vdW": -1.59, "RPBE": -1.54, "range": "0.43 eV, 25% of their mean size (0.38 eV without RPBE)", "signs": "agree"}, "in_rev-vdW-DF2": {"apart": {"SiHCl3*": "Cl to 1 Rh", "SiCl3*": "Cl to 1 Rh (×2); Si to 3 Rh", "H*": "H to 3 Rh"}, "along_the_path": {"top": {"eV_against_the_top_on_the_structures_mesh": 0.0, "parting_Si2–H3_Å": 1.47, "bonded": "Cl to 1 Rh (×2)"}, "after": {"eV_against_the_top_on_the_structures_mesh": -1.86, "parting_Si2–H3_Å": 2.77, "bonded": "Si to 3 Rh; H to 3 Rh; Cl to 1 Rh (×2)"}}, "at_the_top": {"bonds_to_the_slab_Å": {"Cl4–Rh(s)": [2.8], "Cl5–Rh(s)": [2.79]}, "own_bonds_Å": {"Cl1–Si2": 2.04, "Si2–H3": 1.47, "Si2–Cl4": 2.06, "Si2–Cl5": 2.06}, "bader_charge_e": 0.02, "bader_charges_e": {"Cl1": -0.72, "Si2": 2.78, "H3": -0.61, "Cl4": -0.72, "Cl5": -0.72}, "work_function_eV": {"clean": 5.43, "with_it": 4.7}, "d_band_centre_of_the_bonded_atoms_when_clean_eV": -1.77, "largest_move_of_a_slab_atom_Å": 0.04, "wavenumbers_cm-1": "26i 22 29 30 39 48 166 166 226 451 520 567 720 739 2281", "structure_Å": "Cl1 0.00 0.00 5.58; Si2 -1.04 0.60 3.93; H3 -2.26 1.32 4.31; Cl4 -1.53 -1.06 2.82; Cl5 0.17 1.84 2.80; Rh(s) -1.51 -0.70 0.04; Rh(s) -0.16 1.64 0.04"}}, "notes": ["SiHCl3* is taken as it lands from the gas, with no full bond from its Si to the slab. A form with one may be much lower, and may be the one in which it lands on another face.", "In RPBE the reactant lies above the free molecule at this structure, so that method's rates here mean little.", "In RPBE the top lies below the reactants or the products, so the barrier is only the rise to the higher of those."], "doubts": ["Some of these results are doubtful; see the notes after them."], "notes_on_the_results": {"doubts": ["On PET-MAD the molecule broke as it landed in 55 of 112 tries, so it probably also has a faster way to split than this one."]}, "run_times": ["a search for a fragment's poses with the learned potential PET-MAD (69 atoms): 496 s on 16 vCPUs (AMD EPYC).", "a search for a step's saddles with the learned potential PET-MAD (69 atoms): 1,180 s on 16 vCPUs (AMD EPYC).", "rev-vdW-DF2 search for a saddle and its ends in our DFT code, with the learned potential PET-MAD choosing the steps, 2 runs (69 atoms): 111 to 1,550 s each on 16 vCPUs (AMD EPYC, Intel Xeon).", "rev-vdW-DF2 relaxation of a slab in our DFT code (64 atoms): 27 s on 16 vCPUs (AMD EPYC).", "rev-vdW-DF2 single point on a slab in our DFT code, with a search for lower electronic states, 3 runs (64 to 69 atoms): 18 to 266 s each on 16 vCPUs (AMD EPYC).", "r²SCAN+rVV10 single point on a slab in our DFT code, with a search for lower electronic states, 2 runs (64 to 69 atoms): 101 to 121 s each on 16 vCPUs (AMD EPYC).", "optB88-vdW single point on a slab in our DFT code, with a search for lower electronic states, 2 runs (64 to 69 atoms): 40 to 41 s each on 16 vCPUs (AMD EPYC).", "RPBE single point on a slab in our DFT code, with a search for lower electronic states, 2 runs (64 to 69 atoms): 29 to 38 s each on 16 vCPUs (AMD EPYC).", "searches for saddles and their ends with a learned potential, and not DFT (69 atoms): 22 s on one shared H100.", "rev-vdW-DF2 force constants of an adsorbate by finite differences in our DFT code (69 atoms): 584 s on 16 vCPUs (AMD EPYC)."]}